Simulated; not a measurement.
{"formula": "CaAgF4", "space_group": "I4/mcm", "property": "dielectric response", "method": {"name": "r²SCAN finite displacements for the vibrations and the Born charges, by forces and Berry phases, and HSE06 perturbation theory for the electronic permittivity, at 0 K, in its magnetic order", "program": "dft", "known_error": "In our tests of this method on magnetic insulators in which HSE06 gave a value, most of them with a U, the electronic permittivity was typically 5% from the measured one (12 crystals, whose mean errors reached 10%), and the static one typically 7% (15, many measured at room temperature, whose mean errors reached 21%), but no tested crystal had a moment on a 4d or 5d metal."}, "notes": ["Perturbation theory here doesn't take r²SCAN with spin, so the electronic permittivity is HSE06's, on the same structure.", "The indices and the reflectance, at normal incidence, hold well below the gap and above the vibrations, and the polarisability is by Clausius and Mossotti's relation. A single permittivity is a mean over directions, and the single index and the reflectance follow from the mean electronic permittivity. The principal indices are listed lowest first, and the birefringence is their spread.", "Tensors have x along a and y in the plane of a and b, and a Born tensor is that of the atom at its site's listed position, with a row for each direction of the field.", "The listed frequencies are harmonic, at Γ and transverse, with each degenerate set given once. Stability away from Γ wasn't calculated.", "The remaining notes are on the crystal's structure and ground state.", "r²SCAN can choose the wrong magnetic order, or give one to a crystal that really has none."], "caution": "Some of these results are doubtful; see the notes after them.", "values": {"static_permittivity": 6.94, "electronic_permittivity": 2.61, "ionic_permittivity": 4.32, "refractive_index": 1.62, "principal_refractive_indices": [1.59, 1.59, 1.669], "birefringence": 0.078, "reflectance_below_the_gap": 0.056, "electronic_polarisability_Å3_per_formula_unit": 6.85, "static_permittivity_tensor": [[6.84, 0, 0], [0, 6.84, 0], [0, 0, 7.13]], "electronic_permittivity_tensor": [[2.53, 0, 0], [0, 2.53, 0], [0, 0, 2.78]], "born_charges_e": [{"site": "Ag", "mean": 2.09, "tensor": [[2.02, 0.43, 0], [0.43, 2.02, 0], [0, 0, 2.23]]}, {"site": "Ca", "mean": 2.58, "tensor": [[2.47, 0, 0], [0, 2.47, 0], [0, 0, 2.81]]}, {"site": "F", "mean": -1.17, "tensor": [[-1.12, -0.08, -0.34], [-0.08, -1.12, -0.34], [-0.29, -0.29, -1.26]]}], "infrared_active_frequencies_cm-1": [103, 143, 163, 195, 257, 298, 387, 401], "permittivity_that_each_adds": [0.54, 0.22, 0.05, 0.79, 0.78, 1.19, 0.44, 0.31], "other_optical_frequencies_cm-1": [91, 121, 177, 184, 187, 205, 210, 230, 244, 253, 302, 342, 364, 403, 448, 455], "highest_polar_longitudinal_frequency_cm-1": 504}, "structure": {"cell": {"a": 5.49, "c": 10.884}, "sites": [["Ag", "4d", 0, 0.5, 0], ["Ca", "4a", 0, 0, 0.25], ["F", "16l", 0.1954, 0.6954, 0.1334]], "relaxed_in": "r²SCAN", "starting_structure": "a calculated one, made by putting other elements into a structure from the Materials Project or the Crystallography Open Database and relaxing it with the learned potential PET-OMat"}, "ground_state": {"method": "r²SCAN", "program": "dft", "energy_above_hull_meV_per_atom": 0, "magnetic_order": "antiferromagnetic"}, "notes_on_the_results": {"notes": ["Of the 4.32 that the ions add to the mean permittivity, 1.19 comes from the vibration at 298 cm⁻¹ (kinetic energy 72% F and 26% Ca), 0.79 from that at 195 cm⁻¹ (78% F and 20% Ca) and 0.78 from that at 257 cm⁻¹ (82% Ca). The lowest vibration that adds 0.1 or more is at 103 cm⁻¹ (84% Ag and 12% F), and adds 0.54. The polar vibrations' mean frequency, weighted by what each adds and taken over inverse squares, is 194 cm⁻¹.", "The lowest optical vibration's kinetic energy is 62% Ag and 38% F, and the highest one's 100% F.", "Where the gap without exact exchange is narrow or closed, as it is here, HSE06's electronic permittivity can be far off.", "The structure's symmetry forbids piezoelectricity.", "For comparison, the crystal was relaxed again and calculated wholly in PBEsol, with a U of 5 eV on Ag. Its volume there is 0.6% smaller. Its gap on the k-mesh is then 1.83 eV. That gives a mean electronic permittivity of 3.08 and a static one of 7.81, with the lowest vibration at 84 cm⁻¹. That relaxation, and any run in PBEsol with phonons or Berry phases, count in this record's times, but not in its values.", "The remaining notes are on the crystal's structure and ground state.", "Without a U, the gap in r²SCAN of a compound with moments on an open d shell can be several times too narrow."]}, "run_times": {"this_property": ["r²SCAN finite-difference Γ-point phonons with their ground state (24 atoms, 64 k-points, spin-polarised): 1.8 min on 16 vCPUs (AMD EPYC).", "r²SCAN single point with Berry-phase polarisation, 9 runs (24 atoms, 196 k-points, spin-polarised): 9 s to 2.2 min each on 16 vCPUs, summing to 8.4 min.", "HSE06 single point (24 atoms, 32 k-points, spin-polarised): 49 s on 16 vCPUs (Intel Xeon).", "HSE06 DFPT permittivity and Born charges with their ground state (24 atoms, 32 k-points, further k-points of its own for the field's response, spin-polarised): 5.4 min on 32 vCPUs (Intel Xeon).", "PBEsol+U single point, 5 runs (24 atoms, spin-polarised): from 9 s (36 k-points) to 25 s (16 k-points, light settings) on 4 vCPUs (AMD EPYC), summing to 73 s.", "PBEsol+U search for the lowest filling of the orbitals, 2 runs (24 atoms, 8 k-points, spin-polarised, light settings): 9 to 10 s each on 4 vCPUs.", "PBEsol+U relaxation (24 atoms, 36 k-points, spin-polarised, 5 steps): 8 s on 16 vCPUs (AMD EPYC).", "PBEsol+U single point with band energies, 2 runs (24 atoms, 128 k-points, spin-polarised): 39 s (bands at 43 k-points) and 48 s (bands at 34 k-points) on 4 vCPUs.", "PBEsol+U DFPT Γ-point phonons, permittivity and Born charges with their ground state (24 atoms, 75 k-points, further k-points of its own for the field's response, spin-polarised): 1.7 min on 16 vCPUs (AMD EPYC).", "Together these used 6.5 vCPU-hours."]}}